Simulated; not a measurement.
{"formula": "LaMg2Sb2", "space_group": "P-3m1", "property": "phonon-limited electrical resistivity", "method": {"name": "Harmonic phonons and their coupling to the electrons by linear response in PBEsol, with spin–orbit coupling, and then the Boltzmann equation, whose result our own script scales to the converged plasma energy", "program": "dft", "known_error": "In our tests on 16 heavy metals it gave 0.6 to 1.3 times the measured resistivities, and typically 0.85 times."}, "notes": ["The mesh of phonons stands for a supercell 11 Å wide. The electrons' smearing of 0.4 eV, with which the phonons were calculated, can hide a weak charge-density wave. For the sums over the Fermi surface, the phonons and their coupling were interpolated onto a much denser mesh.", "The resistivity that is given without an axis is the inverse of the conductivity's mean over directions, the mean free path is a mean too, and the plasma energy a root mean square.", "In our tests on 19 superconductors, which were without spin–orbit coupling, λ in PBEsol missed the value inferred from experiment by a factor of 1.4 on average.", "It's in PBEsol since we don't run r²SCAN's linear response with spin–orbit coupling."], "caution": "Some of these results are doubtful; see the notes after them.", "structure": {"cell": {"a": 4.672, "c": 7.61}, "sites": [["La", "1a", 0, 0, 0], ["Mg", "2d", "1/3", "2/3", 0.3644], ["Sb", "2d", "1/3", "2/3", 0.7455]], "relaxed_in": "r²SCAN+rVV10", "starting_structure": "a calculated one from the Alexandria database"}, "values": {"resistivity_300K_microohm_cm": 48, "resistivity_by_axis_300K_microohm_cm": {"a": 33, "c": 360}, "resistivity_rise_300K_percent_per_K": 0.35, "resistivity_77K_microohm_cm": 9.9, "resistivity_of_8nm_wire_along_best_of_three_axes_300K_microohm_cm": 49, "current_weighted_mean_free_path_300K_nm": 5.3, "drude_lifetime_300K_fs": 10, "electronic_thermal_conductivity_by_wiedemann_franz_300K_W_per_m_K": 15, "plasma_energy_eV": 3.2, "plasma_energy_by_axis_eV": {"a": 3.9, "c": 1.1}, "root_mean_square_fermi_speed_1e6_m_per_s": 0.51, "states_of_both_spins_at_fermi_level_per_eV_per_atom": 0.43, "electron_phonon_coupling_lambda": 0.34, "transport_electron_phonon_coupling": 0.42, "phonon_energy_below_which_half_of_the_transport_coupling_lies_meV": 8.9, "phonon_energy_below_which_half_of_the_resistivity_at_77K_lies_meV": 7.7}, "ground_state": {"method": "r²SCAN+rVV10", "program": "dft", "energy_above_hull_meV_per_atom": 0, "magnetic_order": "none"}, "notes_on_the_results": {"notes": ["The values aren't for the structure given, but for the one to which it relaxes again in PBEsol without dispersion forces or spin–orbit coupling, where its volume is 1.8% smaller.", "In μΩ cm, the resistivity is 1207 times the transport coupling, λ_tr, over the square of the plasma energy in eV, times 0.98 for how fully 300 K excites the phonons, and times 1.00 for the rest: the current favours the states that scatter least, and the bands change within kT of the Fermi level. The rise with temperature and the value at 77 K are by Ziman's formula, which at 77 K lay 10 to 80% above the full Boltzmann equation in our tests.", "The wire is a square one along a, the best of three directions at right angles, whose walls scatter every electron diffusely. Wires in other directions may differ: in our two tests on cubic metals, they gave up to 7% more in NiAl, and about twice as much in ReO₃.", "The mean free path isn't scaled to the converged plasma energy, and its convergence with the mesh for the Fermi surface wasn't checked. With an eighth of the points on the mesh for the Fermi surface, the resistivity comes out 3% higher, and changes by up to 6% along single directions, and the wire's differs by 5%. That is usually mostly the coarser mesh's own error, and no error bar. The full mesh's density of states is within 3% of the converged one. The phonons' own mesh wasn't refined. The phonons were calculated directly at none of the wavevectors that would double the primitive cell, so an instability there could be missed."]}, "run_times": {"this_property": ["PBEsol single point, 2 runs (5 atoms): 4 s (75 k-points) and 7 s (756 k-points) on 4 vCPUs (Intel Xeon).", "PBEsol relaxation (5 atoms, 320 k-points, 5 steps): 6 s on 4 vCPUs (Intel Xeon 6975P-C).", "PBEsol+SOC DFPT electron–phonon coupling with its ground state, Boltzmann resistivity and Eliashberg equations (5 atoms, 243 k-points, 9-point q-mesh, 4,608-point fine k- and q-mesh): 15 min on 60 vCPUs (AMD EPYC).", "Together these used 15 vCPU-hours."]}}